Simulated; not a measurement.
{"series": "added X (6.9 per nm², or 1/2 for each (1×1) cell of the unreconstructed face), on bare Ag(111)", "what_changes": "the halogen X", "about": "These values are gathered from the members' own records, and the series may have further members that aren't given here. A pair of members is compared in the methods that have both. The methods disagree on it if two put it in opposite orders, each by more than any stated margin, and it's otherwise too close to tell if one is within that margin. Signs are counted likewise. A percentage is null where the mean size is within the margin. Agreement between methods doesn't show that they're right.", "quantities": [{"quantity": "the mean energy of 1/2 X₂(g) → X(surface), in eV", "methods_and_checks": ["r²SCAN+rVV10, on the lowest structures that a search on learned potentials and DFT's relaxations found. A mean or a change counts from the starting surface. RPBE and rev-vdW-DF2 are single points on the r²SCAN+rVV10 structures and lattice, and of those only rev-vdW-DF2 has dispersion. The cell keeps the untreated lattice, so a modified layer can be strained. Energies have no zero-point, thermal or spin–orbit terms, and none is a barrier. Against measurements, r²SCAN+rVV10 overbound atoms on metals by a mean 12% of their bonds (28% for halogens), where RPBE erred by 5%, and its shifts of levels were off by 38%. Both missed our marks."], "members": [{"member": "F", "note": "The added atoms lie on the surface, and break none of its back bonds.", "r²SCAN+rVV10": -2.75, "RPBE": -2.06, "rev-vdW-DF2": -2.39}, {"member": "Cl", "note": "The added atoms lie on the surface, and break none of its back bonds.", "r²SCAN+rVV10": -1.83, "RPBE": -1.02, "rev-vdW-DF2": -1.5}, {"member": "Br", "note": "Back bonds broken in the cell: 8. Added atoms that lie beneath a neighbour: 0. Atoms other than H, N, O, S and halogens that lie over 1.2 Å from the starting places that they best match: 1 Ag (up to 5.2 Å; 1 lifted by over 1.5 Å, and at most 2.4). New bonds among the surface's own atoms: 2 Ag–Ag.", "r²SCAN+rVV10": -1.69, "RPBE": -0.9, "rev-vdW-DF2": -1.38}, {"member": "I", "note": "Back bonds broken in the cell: 12. Added atoms that lie beneath a neighbour: 0. Atoms other than H, N, O, S and halogens that lie over 1.2 Å from the starting places that they best match: 2 Ag (up to 4.0 Å; 2 lifted by over 1.5 Å, and at most 2.4). New bonds among the surface's own atoms: 2 Ag–Ag.", "r²SCAN+rVV10": -1.41, "RPBE": -0.65, "rev-vdW-DF2": -1.16}], "agreement": {"margin": 0.03, "all methods": {"on_each_member's_sign": {"agree": 4, "disagree": 0}, "on_each_pair's_order": {"agree": 6, "disagree": 0}}, "RPBE against r²SCAN+rVV10": {"on_each_member's_sign": {"agree": 4, "disagree": 0}, "on_each_pair's_order": {"agree": 6, "disagree": 0}, "mean_difference": 0.762, "mean_absolute_difference_as_percent_of_the_mean_size": 39.7, "mean_absolute_difference_in_changes_between_members_as_percent_of_their_mean_size": 9.4}, "rev-vdW-DF2 against r²SCAN+rVV10": {"on_each_member's_sign": {"agree": 4, "disagree": 0}, "on_each_pair's_order": {"agree": 6, "disagree": 0}, "mean_difference": 0.312, "mean_absolute_difference_as_percent_of_the_mean_size": 16.3, "mean_absolute_difference_in_changes_between_members_as_percent_of_their_mean_size": 8.4}}}, {"quantity": "the change of the work function, in eV", "methods_and_checks": [{"for": ["F", "Cl"], "about": "r²SCAN+rVV10, on the lowest structures that a search on learned potentials and DFT's relaxations found. A mean or a change counts from the starting surface. RPBE and rev-vdW-DF2 are single points on the r²SCAN+rVV10 structures and lattice, and of those only rev-vdW-DF2 has dispersion. The cell keeps the untreated lattice, so a modified layer can be strained. Energies have no zero-point, thermal or spin–orbit terms, and none is a barrier. Against measurements, r²SCAN+rVV10 overbound atoms on metals by a mean 12% of their bonds (28% for halogens), where RPBE erred by 5%, and its shifts of levels were off by 38%. Both missed our marks."}, {"for": ["Br", "I"], "about": "r²SCAN+rVV10, on the lowest structures that a search on learned potentials and DFT's relaxations found. A mean or a change counts from the starting surface. RPBE and rev-vdW-DF2 are single points on the r²SCAN+rVV10 structures and lattice, and of those only rev-vdW-DF2 has dispersion. The cell keeps the untreated lattice, so a modified layer can be strained. Energies have no zero-point, thermal or spin–orbit terms, and none is a barrier. Against measurements, r²SCAN+rVV10 overbound atoms on metals by a mean 12% of their bonds (28% for halogens), where RPBE erred by 5%, and its shifts of levels were off by 38%. Both missed our marks. A rebuilt layer's shift of levels depends on the structure that its search ended in, which all the methods share. In 76 such layers a second search moved it by a mean 22% (0.24 eV) in r²SCAN+rVV10, and by up to 2 eV, with a change of sign. It moved 78 plain overlayers' shifts by a mean 4%, and seven of those by 0.05 to 0.5 eV."}], "members": [{"member": "F", "r²SCAN+rVV10": 2.52, "RPBE": 2.43, "rev-vdW-DF2": 2.38}, {"member": "Cl", "r²SCAN+rVV10": 2.01, "RPBE": 1.95, "rev-vdW-DF2": 1.77}, {"member": "Br", "r²SCAN+rVV10": 1.11, "RPBE": 1.07, "rev-vdW-DF2": 0.93}, {"member": "I", "r²SCAN+rVV10": 1.05, "RPBE": 1.02, "rev-vdW-DF2": 0.82}], "agreement": {"margin": 0.03, "all methods": {"on_each_member's_sign": {"agree": 4, "disagree": 0}, "on_each_pair's_order": {"agree": 6, "disagree": 0}}, "RPBE against r²SCAN+rVV10": {"on_each_member's_sign": {"agree": 4, "disagree": 0}, "on_each_pair's_order": {"agree": 6, "disagree": 0}, "mean_difference": -0.055, "mean_absolute_difference_as_percent_of_the_mean_size": 3.3, "mean_absolute_difference_in_changes_between_members_as_percent_of_their_mean_size": 3.8}, "rev-vdW-DF2 against r²SCAN+rVV10": {"on_each_member's_sign": {"agree": 4, "disagree": 0}, "on_each_pair's_order": {"agree": 6, "disagree": 0}, "mean_difference": -0.198, "mean_absolute_difference_as_percent_of_the_mean_size": 11.8, "mean_absolute_difference_in_changes_between_members_as_percent_of_their_mean_size": 6.6}}}, {"quantity": "the energy to take off Ag(g), in eV", "methods_and_checks": ["r²SCAN+rVV10. Each value is one local removal from the lowest structure that a search found, with ligands from within 5 Å. What stays behind was only relaxed, so a value is an upper bound, and can jump by several eV between members with the atom that was within reach and how well its hole heals. All the methods share those structures, so their agreement doesn't make such a jump a trend in etching. None has been checked against a measurement. RPBE and rev-vdW-DF2 are single points on the r²SCAN+rVV10 structures and lattice, and of those only rev-vdW-DF2 has dispersion. The cell keeps the untreated lattice, so a modified layer can be strained. Energies have no zero-point, thermal or spin–orbit terms, and none is a barrier."], "members": [{"member": "F", "note": "Bonds cut: 9 Ag–Ag and 2 Ag–F.", "r²SCAN+rVV10": 3.44, "RPBE": 1.93, "rev-vdW-DF2": 2.95}, {"member": "Cl", "note": "Bonds cut: 9 Ag–Ag and 1 Ag–Cl.", "r²SCAN+rVV10": 3.22, "RPBE": 1.8, "rev-vdW-DF2": 2.79}, {"member": "Br", "note": "Bonds cut: 3 Ag–Ag and 2 Ag–Br.", "r²SCAN+rVV10": 3.16, "RPBE": 2.24, "rev-vdW-DF2": 2.8}, {"member": "I", "note": "Bonds cut: 4 Ag–Ag and 3 Ag–I.", "r²SCAN+rVV10": 3.25, "RPBE": 2.52, "rev-vdW-DF2": 2.92}], "agreement": {"margin": 0.03, "all methods": {"on_each_member's_sign": {"agree": 4, "disagree": 0}, "on_each_pair's_order": {"agree": 2, "disagree": 3, "too_close_to_tell": 1}}, "RPBE against r²SCAN+rVV10": {"on_each_member's_sign": {"agree": 4, "disagree": 0}, "on_each_pair's_order": {"agree": 2, "disagree": 3, "too_close_to_tell": 1}, "mean_difference": -1.15, "mean_absolute_difference_as_percent_of_the_mean_size": 35.0, "mean_absolute_difference_in_changes_between_members_as_percent_of_their_mean_size": 326.4}, "rev-vdW-DF2 against r²SCAN+rVV10": {"on_each_member's_sign": {"agree": 4, "disagree": 0}, "on_each_pair's_order": {"agree": 3, "disagree": 0, "too_close_to_tell": 3}, "mean_difference": -0.403, "mean_absolute_difference_as_percent_of_the_mean_size": 12.3, "mean_absolute_difference_in_changes_between_members_as_percent_of_their_mean_size": 63.2}}}, {"quantity": "the energy to take off AgX(g), in eV", "methods_and_checks": ["r²SCAN+rVV10. Each value is one local removal from the lowest structure that a search found, with ligands from within 5 Å. What stays behind was only relaxed, so a value is an upper bound, and can jump by several eV between members with the atom that was within reach and how well its hole heals. All the methods share those structures, so their agreement doesn't make such a jump a trend in etching. None has been checked against a measurement. RPBE and rev-vdW-DF2 are single points on the r²SCAN+rVV10 structures and lattice, and of those only rev-vdW-DF2 has dispersion. The cell keeps the untreated lattice, so a modified layer can be strained. Energies have no zero-point, thermal or spin–orbit terms, and none is a barrier."], "members": [{"member": "Cl", "note": "Bonds cut: 9 Ag–Ag and 3 Ag–Cl. It had 1 of its 1 ligand already.", "r²SCAN+rVV10": 2.79, "RPBE": 0.81, "rev-vdW-DF2": 2.28}, {"member": "Br", "note": "Bonds cut: 3 Ag–Ag and 5 Ag–Br. It had 1 of its 1 ligand, but by the net change it left 1 of those behind, and took 1 from other atoms.", "r²SCAN+rVV10": 2.32, "RPBE": 0.73, "rev-vdW-DF2": 1.91}, {"member": "I", "note": "Bonds cut: 4 Ag–Ag and 3 Ag–I. It had 1 of its 1 ligand already.", "r²SCAN+rVV10": 2.32, "RPBE": 0.75, "rev-vdW-DF2": 1.94}], "agreement": {"margin": 0.03, "all methods": {"on_each_member's_sign": {"agree": 3, "disagree": 0}, "on_each_pair's_order": {"agree": 2, "disagree": 0, "too_close_to_tell": 1}}, "RPBE against r²SCAN+rVV10": {"on_each_member's_sign": {"agree": 3, "disagree": 0}, "on_each_pair's_order": {"agree": 2, "disagree": 0, "too_close_to_tell": 1}, "mean_difference": -1.71, "mean_absolute_difference_as_percent_of_the_mean_size": 69.2, "mean_absolute_difference_in_changes_between_members_as_percent_of_their_mean_size": 87.2}, "rev-vdW-DF2 against r²SCAN+rVV10": {"on_each_member's_sign": {"agree": 3, "disagree": 0}, "on_each_pair's_order": {"agree": 2, "disagree": 0, "too_close_to_tell": 1}, "mean_difference": -0.433, "mean_absolute_difference_as_percent_of_the_mean_size": 17.5, "mean_absolute_difference_in_changes_between_members_as_percent_of_their_mean_size": 27.7}}}]}